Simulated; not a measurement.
{"formula": "SiC", "space_group": "P6_3mc", "property": "a dopant's or impurity's charge states, levels and formation energy", "of": {"defect": "Na on Si's site", "site": ["Si", "2a", 0, 0, 0]}, "series": ["Guests on Si's site in SiC (P6_3mc)", "Na on Si's site in different crystals"], "results": {"r²SCAN": {"method": {"name": "r²SCAN supercell at one k-point, searched from several starting structures in PBEsol, corrected for its size, and set against HSE06's band edges, with the energies of the states that are stable or nearly so from a larger supercell of 184 atoms", "program": "VASP 6.6.1 for the supercells and the alignment of the band edges, and our DFT code for the host's permittivities, gap in HSE06 and competing phases, with our own scripts for the search, the relaxations and the size correction", "known_error": "As it's run here, against 16 measured levels of s and p elements on a site (12 in Si or Ge), this method was 0.09 eV off on average, or 7% of the gap (34% at worst), where guessing mid-gap is 31% off. That passed our mark. It gave no value for 2 more. The tests of the method as it's run here weren't blind: the calculation, and our rules for which values count, were refined after results on those cases had been seen, though nothing was fitted to them. Formation energies were checked only for 8 interstitial 3d metals in Si, and were 0.43 eV (16%) from measured ones on average, and mostly too low.", "formation_energies": "They are VASP's, all raised by 0.07 eV, which is our DFT code's difference from it on single points at a charge of 0, each with its own elements. That is because VASP's PAW files here are lighter."}, "values": {"host_band_gap_in_HSE06_eV": 3.14, "stable_charges": [1, 0, -1, -2, -3], "further_charges_may_be_stable": true, "transition_levels": [{"charges": "+1/0", "above_valence_band_eV": null, "below_conduction_band_eV": null}, {"charges": "0/-1", "above_valence_band_eV": 1.62, "below_conduction_band_eV": 1.52}, {"charges": "-1/-2", "above_valence_band_eV": 2.05, "below_conduction_band_eV": 1.09}, {"charges": "-2/-3", "above_valence_band_eV": 2.33, "below_conduction_band_eV": 0.81}], "formation_energy_with_fermi_level_at_valence_band_top_eV": {"+1": null, "0": 6.31, "-1": 7.93, "-2": 9.98, "-3": 12.31}, "formation_energy_with_fermi_level_in_mid_gap_eV": 6.31, "growth_for_these_energies": {"favours_the_defect": "most", "chemical_potentials_from_elements_at_0_K_eV": {"Na": 0.0, "Si": -0.59}, "in_equilibrium_with": ["elemental Na", "solid NaC₆₄ from the Materials Project"]}, "unpaired_electrons": {"+1": 2, "0": 3, "-1": 2, "-2": 1, "-3": 0}}, "bader_charges": {"method": "Bader's partition of r²SCAN's density in our DFT code, on VASP's structures and spins, in units of e. They are usually much smaller than formal charges.", "by_the_cell's_charge": {"+1": {"guest": 0.8, "atom_that_it_replaces": 2.9, "nearest_neighbours": [{"element": "C", "count": 4, "mean_charge": -2.36, "in_the_perfect_crystal": -2.89}]}, "0": {"guest": 0.78, "atom_that_it_replaces": 2.9, "nearest_neighbours": [{"element": "C", "count": 4, "mean_charge": -2.47, "in_the_perfect_crystal": -2.89}]}, "−1": {"guest": 0.78, "atom_that_it_replaces": 2.9, "nearest_neighbours": [{"element": "C", "count": 4, "mean_charge": -2.61, "in_the_perfect_crystal": -2.89}]}, "−2": {"guest": 0.78, "atom_that_it_replaces": 2.9, "nearest_neighbours": [{"element": "C", "count": 4, "mean_charge": -2.74, "in_the_perfect_crystal": -2.89}]}, "−3": {"guest": 0.78, "atom_that_it_replaces": 2.9, "nearest_neighbours": [{"element": "C", "count": 4, "mean_charge": -2.88, "in_the_perfect_crystal": -2.89}]}}}, "second_code": {"method": "Our DFT code repeated the stable states in r²SCAN as single points on VASP's structures and spins, with its own PAW files and its own energies of the elements. It then searched each for a lower electronic state, with the spin free and the atoms held. The structures, the band edges, any change in a larger supercell and any hydrogen-like estimate are taken from the first calculation, so those aren't checked.", "levels_above_valence_band": {"(0/−1)": {"VASP_eV": 1.62, "dft_eV": 1.6, "difference_as_percent_of_the_gap": -0.5}, "(−1/−2)": {"VASP_eV": 2.05, "dft_eV": 2.0, "difference_as_percent_of_the_gap": -1.5}, "(−2/−3)": {"VASP_eV": 2.33, "dft_eV": 2.3, "difference_as_percent_of_the_gap": -0.8}}, "formation_energy_from_the_elements_in_mid_gap": {"VASP_eV": 6.83, "dft_eV": 6.9, "difference_as_percent": 1.0}, "search_by_charge": {"+1": "It found no state more than 0.05 eV lower.", "0": "It found no state more than 0.05 eV lower.", "−1": "It found no state more than 0.05 eV lower.", "−2": "It found no state more than 0.05 eV lower.", "−3": "It found no state more than 0.05 eV lower."}}, "g0w0": {"method": "Our DFT code ran G₀W₀ from r²SCAN, without spin–orbit coupling, on the host's own cell, with a k-mesh of 6×6×2, and on the defect's closed shells, with the supercell's 96 sites and one k-point. A closed shell's quasiparticle gives the level with the atoms held, and our own code corrects that for the cell's size, taking its charge as a point. VASP's energy of the relaxation that follows is added where an electron leaves, and subtracted where one arrives. A level that takes several electrons at once is the mean of its steps. These levels weren't converged in the cell's size or checked against measurements, and a d or f level can depend strongly on the functional from which G₀W₀ starts.", "host's_gap_eV": 3.47, "levels": {"(−2/−3)": {"r²SCAN's_level_as_percent_of_HSE06's_gap": 74, "G₀W₀'s_level_above_its_valence_band_eV": 2.33, "as_percent_of_its_gap": 67, "steps": [{"from_charge": -3, "to_charge": -2, "G₀W₀'s_level_with_the_atoms_held_eV": 2.18, "r²SCAN's_relaxation_energy_eV": 0.26, "change_in_a_larger_supercell_eV": -0.11}]}}}}, "HSE06": {"method": {"name": "HSE06 supercell at one k-point, with the atoms relaxed from where r²SCAN left them after a search in PBEsol, and corrected for its size, with r²SCAN's changes of energy in a larger supercell of 184 atoms", "program": "Our DFT code, after the semilocal runs in VASP 6.6.1, with our own scripts for the search, the relaxations and the size correction", "known_error": "As it's run here, against 18 measured levels of s and p elements on a site (13 in Si or Ge), this method was 0.08 eV off on average, or 9% of the gap (36% at worst), and mostly too high, where guessing mid-gap is 32% off. That passed our mark. The tests of the method as it's run here weren't blind: the calculation, and our rules for which values count, were refined after results on those cases had been seen, though nothing was fitted to them."}, "values": {"host_band_gap_eV": 3.14, "stable_charges": [1, 0, -1, -2, -3], "transition_levels": [{"charges": "+1/0", "above_valence_band_eV": 0.49, "below_conduction_band_eV": 2.65}, {"charges": "0/-1", "above_valence_band_eV": 1.45, "below_conduction_band_eV": 1.69}, {"charges": "-1/-2", "above_valence_band_eV": 1.8, "below_conduction_band_eV": 1.34}, {"charges": "-2/-3", "above_valence_band_eV": 2.17, "below_conduction_band_eV": 0.97}]}}, "DD-RSH-CAM": {"method": {"name": "DD-RSH-CAM supercell at one k-point, with the atoms relaxed from where r²SCAN left them after a search in PBEsol, and corrected for its size, with r²SCAN's changes of energy in a larger supercell of 184 atoms", "program": "Our DFT code, after the semilocal runs in VASP 6.6.1, with our own scripts for the search, the relaxations and the size correction", "known_error": "As it's run here, against 16 measured levels of s and p elements on a site (13 in Si or Ge), this method was 0.10 eV off on average, or 10% of the gap (42% at worst), and mostly too high, where guessing mid-gap is 31% off. That passed our mark. It gave no value for 2 more. The tests of the method as it's run here weren't blind: the calculation, and our rules for which values count, were refined after results on those cases had been seen, though nothing was fitted to them."}, "values": {"host_band_gap_eV": 3.34, "stable_charges": [1, 0, -1, -2, -3], "transition_levels": [{"charges": "+1/0", "above_valence_band_eV": 0.64, "below_conduction_band_eV": 2.7}, {"charges": "0/-1", "above_valence_band_eV": 1.64, "below_conduction_band_eV": 1.7}, {"charges": "-1/-2", "above_valence_band_eV": 1.98, "below_conduction_band_eV": 1.36}, {"charges": "-2/-3", "above_valence_band_eV": 2.35, "below_conduction_band_eV": 0.99}]}}}, "formation_energy_from_the_elements_in_mid_gap": {"about": "The guest comes from its element at 0 K, and any atom that it replaces returns to its own, so no compound limits their chemical potentials. The Fermi level is in the middle of HSE06's gap, and each method has its own lowest charge there. The elements have r²SCAN's structures and magnetic orders in each method, but for weak moments and moves worth under 0.05 eV, and any change that r²SCAN found in a larger supercell is added in each. Unless it's noted otherwise, the r²SCAN and rev-vdW-DF2 values are VASP's, shifted by our DFT code's difference from it on single points in r²SCAN. The HSE06 value comes from the same code and supercells as its levels, with no dispersion forces. The rev-vdW-DF2 value comes from single points in VASP on r²SCAN's structures and spins, at each charge within 0.5 eV of the lowest in r²SCAN. HSE06's and rev-vdW-DF2's formation energies haven't been checked against measurements. The charge in mid-gap is 0 in r²SCAN, −1 in HSE06, −1 in rev-vdW-DF2.", "r²SCAN": {"program": "VASP, shifted towards our DFT code", "charge": 0, "energy_eV": 6.9}, "HSE06": {"program": "our DFT code", "charge": -1, "energy_eV": 7.42, "by_charge_with_fermi_level_at_valence_band_top_eV": {"+1": 7.05, "0": 7.54, "−1": 8.99, "−2": 10.79, "−3": 12.96}}, "rev-vdW-DF2": {"program": "VASP, shifted towards our DFT code", "charge": -1, "energy_eV": 7.08}, "agreement": {"on_the_sign": "they agree", "spread_eV": 0.52, "spread_as_percent_of_the_mean_size": 7}}, "explaining_quantities": {"about": "These are for the first supercell, and the charges that came out stable, except those whose energy is only an estimate. Each functional relaxes from the last one's structure, and stops once it's predicted to gain under 8 meV more (16 in r²SCAN, after its first step), so distances may be a few hundredths of an Å off its own minimum, or still the last one's. One k-point can split bonds that should be equal, by as much as 6% for a soft centre in a narrow gap, and so a splitting of that size doesn't show a real distortion. A guest's move off its site may be false too. Orbitals are Kohn–Sham ones at the supercell's one k-point, which misses the band edges, and count from that functional's own valence-band top with no correction for the cell's charge, so they aren't transition levels. The nearest atoms needn't all be bonded.", "host_band_edges_on_r²SCAN's_structure_with_the_mean_potentials_aligned": {"r²SCAN": {"valence_band_top_eV": 0.0, "conduction_band_bottom_eV": 2.61}, "HSE06": {"valence_band_top_eV": -0.48, "conduction_band_bottom_eV": 2.66}}, "host_static_permittivity_in_r²SCAN_principal_values": [9.8, 9.8, 10.4], "r²SCAN": {"moments_and_shares": "within VASP's atomic spheres", "nearest_atoms_of_the_replaced_atom_Å": {"C": [1.88, 1.88, 1.88, 1.89]}, "by_charge": {"+1": {"is_settled": false, "nearest_atoms_Å": {"C": [2.21, 2.21, 2.22, 2.25]}, "guest_off_its_site_Å": 0.05, "largest_move_of_a_host_atom_Å": 0.36, "the_cell's_moment_μB": 2, "moment_on_the_guest_μB": 0.04, "highest_filled_orbital": {"eV": -0.23, "percent_on_the_guest": 0}, "lowest_empty_orbital": {"eV": 0.54, "percent_on_the_guest": 8}}, "0": {"no_atom_moved_in_this_functional": true, "nearest_atoms_Å": {"C": [2.19, 2.2, 2.2, 2.23]}, "guest_off_its_site_Å": 0.06, "largest_move_of_a_host_atom_Å": 0.34, "the_cell's_moment_μB": 3, "moment_on_the_guest_μB": 0.05, "highest_filled_orbital": {"eV": 0.11, "percent_on_the_guest": 11}, "lowest_empty_orbital": {"eV": 1.16, "percent_on_the_guest": 4}}, "-1": {"nearest_atoms_Å": {"C": [2.18, 2.2, 2.2, 2.21]}, "guest_off_its_site_Å": 0.09, "largest_move_of_a_host_atom_Å": 0.36, "the_cell's_moment_μB": 2, "moment_on_the_guest_μB": 0.03, "highest_filled_orbital": {"eV": 0.83, "percent_on_the_guest": 4}, "lowest_empty_orbital": {"eV": 1.19, "percent_on_the_guest": 5}}, "-2": {"no_atom_moved_in_this_functional": true, "nearest_atoms_Å": {"C": [2.18, 2.19, 2.19, 2.2]}, "guest_off_its_site_Å": 0.06, "largest_move_of_a_host_atom_Å": 0.33, "the_cell's_moment_μB": 1, "moment_on_the_guest_μB": 0.01, "highest_filled_orbital": {"eV": 1.04, "percent_on_the_guest": 4}, "lowest_empty_orbital": {"eV": 1.24, "percent_on_the_guest": 4}}, "-3": {"nearest_atoms_Å": {"C": [2.19, 2.19, 2.19, 2.2]}, "guest_off_its_site_Å": 0.04, "largest_move_of_a_host_atom_Å": 0.32, "the_cell's_moment_μB": 0, "highest_filled_orbital": {"eV": 1.11, "percent_on_the_guest": 4}, "lowest_empty_orbital": {"eV": 3.12, "percent_on_the_guest": 0}}}}, "HSE06": {"moments_and_shares": "Hirshfeld's and Voronoi's, in our DFT code", "nearest_atoms_of_the_replaced_atom_Å": {"C": [1.88, 1.88, 1.88, 1.89]}, "by_charge": {"+1": {"nearest_atoms_Å": {"C": [2.22, 2.22, 2.23, 2.26]}, "guest_off_its_site_Å": 0.04, "largest_move_of_a_host_atom_Å": 0.36, "the_cell's_moment_μB": 2, "moment_on_the_guest_μB": 0.1, "highest_filled_orbital": {"eV": -0.24, "percent_on_the_guest": 0}, "lowest_empty_orbital": {"eV": 1.11, "percent_on_the_guest": 9}}, "0": {"nearest_atoms_Å": {"C": [2.2, 2.2, 2.2, 2.23]}, "guest_off_its_site_Å": 0.06, "largest_move_of_a_host_atom_Å": 0.34, "the_cell's_moment_μB": 3, "moment_on_the_guest_μB": 0.12, "highest_filled_orbital": {"eV": 0.29, "percent_on_the_guest": 10}, "lowest_empty_orbital": {"eV": 1.7, "percent_on_the_guest": 5}}, "-1": {"nearest_atoms_Å": {"C": [2.19, 2.2, 2.2, 2.21]}, "guest_off_its_site_Å": 0.09, "largest_move_of_a_host_atom_Å": 0.36, "the_cell's_moment_μB": 2, "moment_on_the_guest_μB": 0.08, "highest_filled_orbital": {"eV": 0.91, "percent_on_the_guest": 5}, "lowest_empty_orbital": {"eV": 1.72, "percent_on_the_guest": 6}}, "-2": {"nearest_atoms_Å": {"C": [2.19, 2.19, 2.21, 2.21]}, "guest_off_its_site_Å": 0.07, "largest_move_of_a_host_atom_Å": 0.37, "the_cell's_moment_μB": 1, "moment_on_the_guest_μB": 0.04, "highest_filled_orbital": {"eV": 0.95, "percent_on_the_guest": 5}, "lowest_empty_orbital": {"eV": 2.0, "percent_on_the_guest": 6}}, "-3": {"no_atom_moved_in_this_functional": true, "nearest_atoms_Å": {"C": [2.19, 2.19, 2.19, 2.2]}, "guest_off_its_site_Å": 0.04, "largest_move_of_a_host_atom_Å": 0.32, "the_cell's_moment_μB": 0, "highest_filled_orbital": {"eV": 1.06, "percent_on_the_guest": 4}, "lowest_empty_orbital": {"eV": 3.65, "percent_on_the_guest": 0}}}}, "DD-RSH-CAM": {"moments_and_shares": "Hirshfeld's and Voronoi's, in our DFT code", "nearest_atoms_of_the_replaced_atom_Å": {"C": [1.88, 1.88, 1.88, 1.89]}, "by_charge": {"+1": {"nearest_atoms_Å": {"C": [2.22, 2.22, 2.23, 2.26]}, "guest_off_its_site_Å": 0.04, "largest_move_of_a_host_atom_Å": 0.36, "the_cell's_moment_μB": 2, "moment_on_the_guest_μB": 0.1, "highest_filled_orbital": {"eV": -0.24, "percent_on_the_guest": 0}, "lowest_empty_orbital": {"eV": 1.4, "percent_on_the_guest": 9}}, "0": {"nearest_atoms_Å": {"C": [2.2, 2.2, 2.2, 2.23]}, "guest_off_its_site_Å": 0.06, "largest_move_of_a_host_atom_Å": 0.34, "the_cell's_moment_μB": 3, "moment_on_the_guest_μB": 0.12, "highest_filled_orbital": {"eV": 0.29, "percent_on_the_guest": 11}, "lowest_empty_orbital": {"eV": 2.04, "percent_on_the_guest": 5}}, "-1": {"nearest_atoms_Å": {"C": [2.18, 2.2, 2.2, 2.21]}, "guest_off_its_site_Å": 0.09, "largest_move_of_a_host_atom_Å": 0.36, "the_cell's_moment_μB": 2, "moment_on_the_guest_μB": 0.08, "highest_filled_orbital": {"eV": 0.94, "percent_on_the_guest": 5}, "lowest_empty_orbital": {"eV": 2.03, "percent_on_the_guest": 6}}, "-2": {"nearest_atoms_Å": {"C": [2.18, 2.18, 2.2, 2.21]}, "guest_off_its_site_Å": 0.07, "largest_move_of_a_host_atom_Å": 0.36, "the_cell's_moment_μB": 1, "moment_on_the_guest_μB": 0.04, "highest_filled_orbital": {"eV": 0.97, "percent_on_the_guest": 5}, "lowest_empty_orbital": {"eV": 2.32, "percent_on_the_guest": 6}}, "-3": {"nearest_atoms_Å": {"C": [2.19, 2.19, 2.19, 2.2]}, "guest_off_its_site_Å": 0.05, "largest_move_of_a_host_atom_Å": 0.33, "the_cell's_moment_μB": 0, "highest_filled_orbital": {"eV": 1.09, "percent_on_the_guest": 5}, "lowest_empty_orbital": {"eV": 3.86, "percent_on_the_guest": 0}}}}}, "structure": {"host": {"relaxed_in": "r²SCAN", "relaxed_by": "our DFT code", "cell": {"a": 3.078, "c": 10.077}, "sites": [["Si", "2a", 0, 0, 0], ["Si", "2b", "1/3", "2/3", 0.2501], ["C", "2a", 0, 0, 0.1874], ["C", "2b", "1/3", "2/3", 0.4381]], "starting_structure": "a calculated one from the Alexandria database"}, "defect_in_r²SCAN": {"supercell_vectors_Å": [[0.0, 0.0, 10.077], [9.233, 5.331, 0.0], [0.0, 10.662, 0.0]], "the_16_nearest_atoms_from_the_guest_by_charge_Å": {"+1, not settled": [["C", 1.81, 1.07, -0.69], ["C", -0.02, -2.1, -0.69], ["C", -1.84, 1.06, -0.68], ["C", -0.03, 0.01, 2.25], ["C", -0.02, 0.01, -3.05], ["Si", 1.56, 0.92, -2.52], ["Si", -0.02, -1.82, -2.52], ["Si", 3.11, -0.01, 0.06], ["Si", 1.56, -2.69, 0.06], ["Si", -1.59, 0.92, -2.51], ["Si", 1.54, 2.73, 0.06], ["Si", -1.6, -2.7, 0.05], ["Si", -1.56, 2.73, 0.06], ["Si", -3.15, -0.01, 0.06], ["Si", 1.55, -0.9, 2.6], ["Si", -0.02, 1.83, 2.6]], "0": [["C", 1.81, 1.04, -0.67], ["C", -1.82, 1.04, -0.67], ["C", -0.01, -2.1, -0.67], ["C", -0.01, -0.01, 2.23], ["C", -0.01, -0.01, -3.06], ["Si", 1.56, 0.9, -2.49], ["Si", -1.58, 0.9, -2.48], ["Si", -0.01, -1.82, -2.48], ["Si", 1.54, 2.7, 0.07], ["Si", 3.11, -0.01, 0.07], ["Si", 1.56, -2.7, 0.07], ["Si", -1.56, 2.7, 0.07], ["Si", -3.12, -0.01, 0.07], ["Si", -1.57, -2.7, 0.07], ["Si", -0.01, 1.79, 2.6], ["Si", 1.54, -0.91, 2.6]], "-1": [["C", 1.81, 1.04, -0.64], ["C", -1.8, 1.07, -0.65], ["C", 0.03, -2.1, -0.65], ["C", 0.01, 0.0, 2.21], ["C", 0.03, 0.02, -3.03], ["Si", 1.61, 0.93, -2.42], ["Si", -1.54, 0.92, -2.47], ["Si", 0.03, -1.8, -2.47], ["Si", -3.09, 0.01, 0.1], ["Si", -1.54, -2.69, 0.11], ["Si", 1.6, 2.67, 0.08], ["Si", 3.11, 0.04, 0.08], ["Si", -1.51, 2.72, 0.1], ["Si", 1.61, -2.67, 0.1], ["Si", -1.5, -0.87, 2.64], ["Si", 0.03, 1.75, 2.62]], "-2": [["C", 1.79, 1.04, -0.67], ["C", 0.0, -2.09, -0.68], ["C", -1.81, 1.04, -0.68], ["C", 0.0, 0.0, 2.2], ["Si", 1.57, 0.91, -2.45], ["Si", -1.56, 0.9, -2.48], ["Si", 0.0, -1.8, -2.47], ["C", 0.01, 0.0, -3.08], ["Si", 1.57, 2.66, 0.04], ["Si", 3.09, 0.03, 0.04], ["Si", -1.54, 2.68, 0.06], ["Si", 1.55, -2.68, 0.06], ["Si", -3.1, 0.01, 0.06], ["Si", -1.54, -2.69, 0.06], ["Si", 0.01, 1.75, 2.6], ["Si", 1.52, -0.87, 2.6]], "-3": [["C", 1.8, 1.04, -0.69], ["C", -1.8, 1.03, -0.69], ["C", 0.0, -2.07, -0.69], ["C", -0.01, 0.0, 2.2], ["Si", 1.56, 0.9, -2.45], ["Si", -1.57, 0.9, -2.45], ["Si", 0.0, -1.81, -2.45], ["Si", 1.56, 2.65, 0.02], ["Si", 3.08, 0.03, 0.02], ["Si", 1.51, -2.69, 0.02], ["Si", -1.57, 2.65, 0.02], ["Si", -3.08, 0.03, 0.02], ["Si", -1.52, -2.69, 0.02], ["C", -0.01, 0.0, -3.09], ["Si", 1.51, -0.88, 2.58], ["Si", -0.01, 1.74, 2.58]]}}}, "notes": {"on all the methods": ["Charges from +3 to −3 were calculated, in a supercell of 96 atoms whose images lie 10.1 Å apart. There, at one mean-value k-point, away from Γ, VASP relaxed 83 defect structures with PBEsol, and then, with r²SCAN, the best at each charge that the defect held. A relaxation stops, often at its first step in the second functional, once it is predicted to gain under 4 meV more in the first or 8 meV in the second (16 after its first step), and that gain is counted. One that runs out of steps may have up to 50 meV left. The size correction (after Kumagai and Oba) uses a static permittivity of 9.8 to 10.4 by axis. Of the structures in PBEsol, 20 began from random distortions on the reported site, at charges of +1, 0, −1, −2 and −3. Where PBEsol left other forms near the best there, the lowest few were relaxed in r²SCAN too. Last, one in PBEsol began from the best structure of a nearby charge. That stage found no clearly lower state that is counted. Each of two sites of Si had its own search through the charges. The numbers here are for the site Si1, on which the defect costs least in r²SCAN, to within 0.05 eV, at a charge of 0.", "The levels on the other site are only for information, and are from r²SCAN's energies in the first supercell, counted from HSE06's valence-band top. On Si2 it costs 0.07 eV more in mid-gap, and has (0/−1) at 1.71 eV; (−1/−2) at 2.12 eV; (−2/−3) at 2.58 eV.", "Only the nearest neighbours are listed, so longer bonds may be left out.", "An element's sites are numbered in the order in which the structure lists them.", "Every value leaves out spin–orbit coupling, which in r²SCAN hardly changes the host's gap.", "The host was relaxed with its symmetry kept. On a coarser k-mesh that both codes took, VASP's gap with the supercell's PAW files differs from our DFT code's in HSE06 by +0.004 eV (+0.1%), and in DD-RSH-CAM by +0.027 eV (+0.8%).", "DD-RSH-CAM's share of exact exchange comes from the electronic permittivity in r²SCAN, and wasn't made self-consistent. Fitted to the screening in the random-phase approximation on r²SCAN's bands, its inverse range is 1.45 Å⁻¹.", "The search can still miss a lower structure. In 91 settled defects of a random sample, twelve further random starting structures at each charge that they held lowered the least energy at some Fermi level by over 0.1 eV in 11, in r²SCAN's first supercell. The median of those falls was 0.4 eV (17% of the gap), and the largest 1.9 eV. Counting unstable charges too, 27 of 424 states fell by over 0.1 eV. This record's values include no such further random structures.", "To scale any error here, 0.1 eV is 3.2% of this crystal's gap in HSE06. The tests and other runs of ours that the methods' notes cite mostly used earlier builds of the programs."], "on r²SCAN": ["Aligned by the mean electrostatic potential, HSE06's valence-band top lies 0.48 eV below r²SCAN's, and its conduction-band bottom 0.05 eV above r²SCAN's, whose gap is 2.61 eV with the supercell's settings. Unless it is said below, a deep level stays put while those edges move, so its depth changes by that edge's shift.", "With r²SCAN, VASP also relaxed the states that are stable or nearly so in a larger supercell, of 184 atoms whose images lie 13.0 Å apart, and corrected them likewise. That changed their energies by −0.05 eV at +1, −0.04 eV at 0, −0.04 eV at −1, −0.07 eV at −2, −0.03 eV at −2 with the hole trapped and −0.18 eV at −3. The results include those changes, while the structures and the relaxation that follows a capture are the first cell's. Any other charge takes the change of the nearest one that was repeated without a trapped carrier. Not all of that is settled. A still larger cell might move (−2/−3) by up to as much again, either way.", "It isn't clear whether one of its orbitals shifts with a band edge from r²SCAN to HSE06, which leaves its donor level (between 2.49 and 2.98 eV below the conduction-band bottom) unsettled.", "At a charge of −3, it has 4 C at 2.19 Å, where Si had 4 C at 1.88 Å. At a charge of −2, with one unpaired electron and 63% of the atoms' spin on two C, it has 4 C at 2.19 Å, where Si had 4 C at 1.88 Å. At a charge of −1, with two unpaired electrons and 56% of the atoms' spin on two C, it has 4 C at 2.20 Å, where Si had 4 C at 1.88 Å. At a charge of 0, with three unpaired electrons and 66% of the atoms' spin on four C, it has 4 C at 2.19 to 2.23 Å, where Si had 4 C at 1.88 Å. At a charge of +1, with two unpaired electrons and 68% of the atoms' spin on four C, it has 4 C at 2.21 to 2.25 Å, where Si had 4 C at 1.88 Å.", "Of that relaxation, 0.10 eV is the correction for the cell's size, mostly for the ions' polarisation beyond it. The motion and its forces are only those within the cell. By the forces that set off that motion, the phonons' mean energy is 78 meV, and so the Huang–Rhys factor is 4.4. That makes the band 0.38 eV wide at half its height in the cold, and 0.40 eV at 300 K. The two states' parabolas cross 1.2 eV up, which is the classical barrier to capture without light. Any error in HSE06's gap passes into these energies. Stiff modes rule the phonons' mean energy, so the Huang–Rhys factor is a lower bound. In our tests of an earlier version of this method in GaN, emission peaks were 0.15 to 0.9 eV too low, or 4 to 26% of its gap.", "These numbers aren't settled, and are only for information. With the Fermi level at the valence-band top, the formation energy came out at 5.67 eV at a charge of +1. Counted from the valence-band top, the runs put the level (+1/0) at 0.65 eV.", "With the Fermi level at the valence-band top, the formation energy is 8.34 eV at a charge of +3 and 6.87 eV at +2. By these runs those charges are never stable, and in a larger cell the defect may not keep them.", "The supercell's shape and volume were held, and the strain around this Na reaches its images, so the formation energies may be too high or too low.", "The size correction reaches 2.1 eV in the first supercell, so the energy at a charge of −3 is less sure. HSE06 often makes so wide a gap too narrow, by a few tenths of an eV or, in the widest, by over 2 eV, so levels may lie further from one edge or both than is given, and one just inside the true gap may be missed. The edges' error also passes into the formation energies of charged states, and of those with a shallow or localised carrier.", "The chemical potentials rest on energies at 0 K in r²SCAN, by our DFT code, of the elements, the host and any competing phases, each relaxed within its symmetry and searched for lower magnetic states in small cells. Those phases were picked from lists of known and predicted crystals by earlier calculations and learned potentials' estimates, so one may have been missed. Unmeasured cells that seem to be only the host with a little of the guest weren't counted.", "The potentials depend on a compound of which our lists have no measured structure. If it isn't really so stable, the defect would usually cost less."], "on HSE06": ["Our DFT code then relaxed the perfect cell and eight of the defect's structures in HSE06, on the same lattice. The perfect cell's atoms hardly moved. The valence-band top and the gap of 3.14 eV are HSE06's by our DFT code for the crystal's own cell, whose atoms were relaxed likewise, but on a k-mesh and with its symmetry kept. That hardly changed the gap.", "At each structure's end our DFT code searched for a lower electronic state, with the net spin free. The atoms were held in that search, so it can miss a state that is lower only once they have moved. At a charge of +1 it found a state 0.03 eV lower, with a net moment of 0.0 μB, which isn't counted, since the host's atoms take moments in it.", "With r²SCAN, VASP also relaxed the states that are stable or nearly so in a larger supercell, of 184 atoms whose images lie 13.0 Å apart, and corrected them likewise. That changed their energies by −0.05 eV at +1, −0.04 eV at 0, −0.04 eV at −1, −0.07 eV at −2 and −0.18 eV at −3. HSE06 wasn't run in that cell, and its energies at those charges are given the same changes. A still larger cell might move a level by up to as much again, either way. Any other charge takes the change of the nearest one that was repeated without a trapped carrier. Where its own hole is spread and not trapped, that state takes the change of the one without it.", "Not all of that study's levels are settled.", "At a charge of −3, it has 4 C at 2.19 Å, where Si had 4 C at 1.88 Å. At a charge of −2, with one unpaired electron and 52% of the atoms' spin on one C, it has 4 C at 2.20 Å, where Si had 4 C at 1.88 Å. At a charge of −1, with two unpaired electrons and 51% of the atoms' spin on two C, it has 4 C at 2.19 to 2.21 Å, where Si had 4 C at 1.88 Å. At a charge of 0, with three unpaired electrons and 59% of the atoms' spin on four C, it has 4 C at 2.20 to 2.23 Å, where Si had 4 C at 1.88 Å. At a charge of +1, with two unpaired electrons and 61% of the atoms' spin on four C, it has 4 C at 2.22 to 2.26 Å, where Si had 4 C at 1.88 Å.", "In HSE06 some of the charge is in a band at a charge of +2, so that state is left out.", "The defect's own relaxation in HSE06 gained 0.01 eV at +3, 0.00 eV at +1, 0.01 eV at 0, 0.01 eV at −1, 0.01 eV at −2 and 0.00 eV at −3.", "Of that relaxation, 0.09 eV is the correction for the cell's size, mostly for the ions' polarisation beyond it. The motion and its forces are only those within the cell. By the forces that set off that motion, the phonons' mean energy is 77 meV, and so the Huang–Rhys factor is 4.5. That makes the band 0.39 eV wide at half its height in the cold, and 0.40 eV at 300 K. The two states' parabolas cross 1.3 eV up, which is the classical barrier to capture without light. Any error in HSE06's gap passes into these energies. Stiff modes rule the phonons' mean energy, so the Huang–Rhys factor is a lower bound. This hybrid's light, as it's calculated here, wasn't checked against measurement.", "HSE06 often makes so wide a gap too narrow, by a few tenths of an eV or, in the widest, by over 2 eV, so levels may lie further from one edge or both than is given, and one just inside the true gap may be missed.", "The search can miss holes that are trapped on separate anions, and the hybrid was given a further start for them only where its notes say so, on one choice of atoms. So a state with several holes may lie lower than any here, by some tenths of an eV or more, which would move or add levels on the valence band's side."], "on DD-RSH-CAM": ["Our DFT code then relaxed the perfect cell and eight of the defect's structures in DD-RSH-CAM, on the same lattice. The perfect cell's atoms hardly moved. The valence-band top and the gap of 3.34 eV are DD-RSH-CAM's by our DFT code for the crystal's own cell, whose atoms were relaxed likewise, but on a k-mesh and with its symmetry kept. That hardly changed the gap. DD-RSH-CAM's share of exact exchange falls from 100% at short range to 15% at long range, which is the inverse of the crystal's electronic permittivity, and is half way between at 0.3 Å.", "At each structure's end our DFT code searched for a lower electronic state, with the net spin free. The atoms were held in that search, so it can miss a state that is lower only once they have moved. At a charge of +1 it found a state 0.03 eV lower, with a net moment of 0.0 μB, which isn't counted, since the host's atoms take moments in it.", "With r²SCAN, VASP also relaxed the states that are stable or nearly so in a larger supercell, of 184 atoms whose images lie 13.0 Å apart, and corrected them likewise. That changed their energies by −0.05 eV at +1, −0.04 eV at 0, −0.04 eV at −1, −0.07 eV at −2 and −0.18 eV at −3. DD-RSH-CAM wasn't run in that cell, and its energies at those charges are given the same changes. A still larger cell might move a level by up to as much again, either way. Any other charge takes the change of the nearest one that was repeated without a trapped carrier. Where its own hole is spread and not trapped, that state takes the change of the one without it.", "That puts (+1/0) 2.49 eV, (0/−1) 1.52 eV, (−1/−2) 1.09 eV and (−2/−3) 0.81 eV below HSE06's conduction-band bottom. Not all of that study's levels are settled.", "At a charge of −3, it has 4 C at 2.19 Å, where Si had 4 C at 1.88 Å. At a charge of −2, with one unpaired electron and 52% of the atoms' spin on one C, it has 4 C at 2.19 Å, where Si had 4 C at 1.88 Å. At a charge of −1, with two unpaired electrons and 51% of the atoms' spin on two C, it has 4 C at 2.18 to 2.21 Å, where Si had 4 C at 1.88 Å. At a charge of 0, with three unpaired electrons and 59% of the atoms' spin on four C, it has 4 C at 2.20 to 2.23 Å, where Si had 4 C at 1.88 Å. At a charge of +1, with two unpaired electrons and 61% of the atoms' spin on four C, it has 4 C at 2.22 to 2.26 Å, where Si had 4 C at 1.88 Å.", "In DD-RSH-CAM some of the charge is in a band at a charge of +2, so that state is left out.", "The defect's own relaxation in DD-RSH-CAM gained 0.01 eV at +3, 0.00 eV at +1, 0.01 eV at 0, 0.01 eV at −1, 0.01 eV at −2 and 0.00 eV at −3.", "At a charge of 0 the defect can capture an electron from the conduction-band bottom, which frees 1.70 eV. Of that relaxation, 0.09 eV is the correction for the cell's size, mostly for the ions' polarisation beyond it. The motion and its forces are only those within the cell. By the forces that set off that motion, the phonons' mean energy is 78 meV, and so the Huang–Rhys factor is 4.3. That makes the band 0.38 eV wide at half its height in the cold, and 0.40 eV at 300 K. The two states' parabolas cross 1.4 eV up, which is the classical barrier to capture without light. Any error in DD-RSH-CAM's gap passes into these energies. Stiff modes rule the phonons' mean energy, so the Huang–Rhys factor is a lower bound. This hybrid's light, as it's calculated here, wasn't checked against measurement.", "The search can miss holes that are trapped on separate anions, and the hybrid was given a further start for them only where its notes say so, on one choice of atoms. So a state with several holes may lie lower than any here, by some tenths of an eV or more, which would move or add levels on the valence band's side."]}, "run_times": ["HSE06 single point, with a search for lower states, in our DFT code (96 atoms): 147 s on 8 vCPUs (AMD EPYC).", "HSE06 relaxation, with a search for lower states, in our DFT code (96 atoms): 65 s on 8 vCPUs (AMD EPYC).", "HSE06 band edges of the host in our DFT code, 2 runs (8 atoms): 6 to 9 s each on 16 vCPUs (AMD EPYC).", "HSE06 relaxation of the host's own cell in our DFT code (8 atoms): 11 s on 8 vCPUs (AMD EPYC).", "HSE06 relaxation, with a search for lower states, in our DFT code, 8 runs (96 atoms): 11 to 31 s each on one H200.", "DD-RSH-CAM single point, with a search for lower states, in our DFT code (96 atoms): 237 s on 8 vCPUs (AMD EPYC).", "DD-RSH-CAM relaxation, with a search for lower states, in our DFT code (96 atoms): 75 s on 8 vCPUs (AMD EPYC).", "DD-RSH-CAM band edges of the host in our DFT code, 2 runs (8 atoms): 7 to 9 s each on 16 vCPUs (AMD EPYC).", "DD-RSH-CAM relaxation of the host's own cell in our DFT code (8 atoms): 19 s on 8 vCPUs (AMD EPYC).", "DD-RSH-CAM relaxation, with a search for lower states, in our DFT code, 8 runs (96 atoms): 18 to 44 s each on one H200.", "HSE06 single point, with a search for lower states, in our DFT code (96 atoms): 13 s on one H200.", "DD-RSH-CAM single point, with a search for lower states, in our DFT code (96 atoms): 20 s on one H200.", "HSE06 single point of a reference in our DFT code, 2 runs (1 to 2 atoms): 7 to 16 s each on 8 vCPUs (AMD EPYC).", "r²SCAN single point, with a search for lower states, in our DFT code, 6 runs (96 atoms): 39 to 138 s each on 8 vCPUs (AMD EPYC, Intel Xeon).", "r²SCAN single point of a reference in our DFT code, 2 runs (1 to 2 atoms): 2 to 5 s each on 8 vCPUs (AMD EPYC, Intel Xeon).", "G₀W₀ of the host in our DFT code (8 atoms): 7 s on 16 vCPUs (AMD EPYC).", "G₀W₀ of a doped supercell in our DFT code (96 atoms): 55 s on 16 vCPUs (Intel Xeon)."]}